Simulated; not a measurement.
{"molecule": "ScH2(NH2)", "what": "How amidodihydridoscandium ionises, takes up an electron and breaks into ions, in the gas", "formula": "H4NSc", "ligands": {"NH2": "amido"}, "about": "Each species is calculated as one molecule in vacuum, in its lowest form found. Molecules are chosen to fill series, and some have never been made.", "series": ["The ions of MH2(NH2), in the gas", "The ions of Sc(NH2)X2, in the gas", "The ions of ScH2X, in the gas", "The ions of ScH₃₋ₙ(NH2)ₙ, in the gas", "Ions by the loss of H from MH2(NH2), in the gas", "Ions by the loss of X from Sc(NH2)X2, in the gas", "Ions by the loss of H from ScH2X, in the gas", "Ions by the loss of NH2 from MH2(NH2), in the gas", "Ions by the loss of NH2 from Sc(NH2)X2, in the gas", "Ions by the loss of X from ScH2X, in the gas"], "method": {"program": "PySCF 2.15.1, with density fitting. Our own code converges most of its orbitals, by direct minimisation, moves the atoms, and does some of its sums in a faster order.", "structures": "Relaxed in ωB97X-D3(BJ) and def2-TZVP (def2-SVP on C and H past 12 atoms), with core potentials beyond Kr, and with diffuse s and p functions for an anion. Differences of its forces gave the harmonic vibrations. Hirshfeld's charges and spins rest on spherical, spin-restricted Hartree–Fock atoms in their ground configurations, with fractional fillings.", "search": "A neutral's shapes, conformers and spins were searched with the learned potential OrbMol-v2, and then with DFT. Each ion was relaxed in its likely spins, first in def2-SVP, from the neutral's structure, from forms that the potential proposed and, with up to 8 atoms, from stretched and bent ones. It's the lowest form that any start reached, even if its bonds changed. Other isomers weren't searched for, and may lie lower.", "energies": "Differences of single points on those structures, with all electrons and scalar relativity (X2C), in x2c-TZVPPall with diffuse s, p and d functions (on H, x2c-TZVPall with a diffuse s). Each electronic state is the lowest found in ωB97X-D3(BJ), and the other methods start from it. Open shells are unrestricted, and so is a singlet where that was found to lower it. The main method is ωB97M-V, whose VV10 term is added after convergence, and B2GP-PLYP is a double hybrid. Each species has the spin that is lowest in ωB97M-V, unless all three other functionals put another lower. PBE0, and r²SCAN more so, tend to spread a hole or an extra electron too widely, which makes such ions too stable. An anion counts only if it holds its electron, in ωB97M-V and at its own structure, since the energy of one that doesn't depends on the basis.", "CCSD(T)": "On BHandHLYP's determinant of the same state, in x2c-QZVPPall with diffuse s to f functions (on H, x2c-TZVPPall with diffuse s and p). The empty orbitals are cut to the natural ones with fillings over about 10⁻⁴, and MP2 adds the rest. The valence is correlated, with the outer core of groups 1 to 12 and the filled d shell of groups 13 and 14. It isn't extrapolated to a complete basis.", "shared_terms": "Every method's value includes the same spin–orbit shift, from two-component X2C with Boettger's screening, in a split-valence basis, with 30% exact and 70% non-collinear Slater exchange, whose spin part is scaled where a transition metal's spin would otherwise change. In tests that scaling itself lowered a state by up to 0.14 eV (2% of an ionisation energy), and which states had it isn't recorded. The shift can also miss much of a degenerate level's lowering, which matters most in small radicals of heavy metals. Adiabatic values and thresholds are for 0 K, with the same unscaled zero-point energies. Vertical ones have none. An affinity is positive where the anion lies below the neutral.", "neutrals_whose_search_was_refined_in_PBE0-D3(BJ)_in_dft": ["ScH2(NH2)", "ScH2", "NH2"]}, "checks_against_measurements": ["On 24 measured vertical ionisation energies of transition metals' compounds (d⁰ and d¹⁰ halides and oxides, metallocenes and two carbonyls), ωB97M-V is off by a mean of 0.22 eV (2.3%), which passes the limit of 5% that was set beforehand, as do its trends. It had no case like this one, so this counts as unchecked.", "On 23 measured adiabatic ionisation energies of transition metals' compounds (small oxides, carbonyls, Cp compounds and three monofluorides), ωB97M-V is off by a mean of 0.22 eV (2.9%), which passes the limit of 5% that was set beforehand, as do its trends. It had no case like this one, so this counts as unchecked.", "On 36 measured adiabatic electron affinities of transition metals' compounds (mostly oxides and carbonyls, with only two halides), ωB97M-V is off by a mean of 0.20 eV (9.8%), which passes the limit of 12% that was set beforehand, as do its trends. It had no case like this one, so this counts as unchecked.", "On 14 measured vertical detachment energies (two thirds of them of metal halides' closed-shell anions), ωB97M-V is off by a mean of 0.13 eV (2.7%), but that is too few to judge. It gave no value for 1 more. Its mean signed error is -2.0%, and its largest is 0.22 eV. Its differences between related molecules are 17% off, and 5 of the 5 that are clearly not zero have the right sign. The other methods' mean errors are PBE0-D3(BJ) 11.1% on 14, r²SCAN-D4 15.0% on 14, B2GP-PLYP-D3(BJ) 5.4% on 14, CCSD(T) 1.2% on 14.", "On 16 measured thresholds of dissociative ionisation (of halomethanes, three hydrides and three carbonyls), ωB97M-V is off by a mean of 0.25 eV (2.1%), which passes the limit of 3% that was set beforehand, as do its trends. It had no case like this one, so this counts as unchecked.", "Vertical affinities and the other thresholds have no check of their own."], "check_of_the_search": "120 of these molecules, of up to 25 atoms, were drawn at random and calculated again from other starts, with twice the search. Of 63 main-group ones, 59 kept their ionisation energies and adiabatic affinity within 0.05 eV (about 0.5% of an ionisation energy), and in 1 a value changed by over 0.2 eV or only one search found the ion. Of 57 with a transition metal, 54 kept their ionisation energies and adiabatic affinity within 0.05 eV (about 0.5% of an ionisation energy), and in none a value changed by over 0.2 eV or only one search found the ion.", "check_in_a_second_code": "Psi4 1.11 repeated ωB97M-V's single points for 56 small molecules drawn at random, from its own first guess and with no search for the electronic state. Of 99 adiabatic ionisation energies and affinities, 88 agree within 0.02 eV (about 0.2% of an ionisation energy, or 1% of an affinity), and 9 differ by over 0.1 eV. In 8 of those Psi4's total energies are the higher, as they would be if it stopped in a higher state. The median difference is 0.3 meV. ", "doubts": ["Some of these results are doubtful; see the notes after them."], "ionisation": {"vertical_ionisation_energy": {"eV": {"ωB97M-V": 9.61, "PBE0-D3(BJ)": 9.28, "r²SCAN-D4": 9.09, "B2GP-PLYP-D3(BJ)": 9.47, "CCSD(T)": 9.64}, "agreement": "They agree on its sign, and span 0.55 eV (6% of ωB97M-V's).", "of_which_eV": {"spin–orbit": 0.0}}, "adiabatic_ionisation_energy": {"the_ion_is": "rearranged", "eV": {"ωB97M-V": 6.87, "PBE0-D3(BJ)": 6.8, "r²SCAN-D4": 6.91, "B2GP-PLYP-D3(BJ)": 6.96, "CCSD(T)": 7.13}, "agreement": "They agree on its sign, and span 0.33 eV (5% of ωB97M-V's).", "of_which_eV": {"zero-point": 0.22, "spin–orbit": 0.0}}, "the_ion's_relaxation_from_the_neutral's_structure_in_ωB97M-V_eV": -2.96, "the_orbital_that_is_emptied_in_ωB97M-V": {"percent_on": {"H 1s": 77, "Sc 3d": 16, "beyond the free atoms' filled and partly filled shells": 6}, "rms_radius_Å": 1.8, "without_that_electron_it_is_a": "doublet"}, "notes": ["ScH2(NH2)⁺ has 1 new N–H contact at a bonding distance (1.02 Å).", "A spectrum is unlikely to show the adiabatic value, since that form is so unlike the neutral, and a barrier may lie between them.", "In the search's def2-SVP, the lowest form with the neutral's bonds is a doublet 2.6 eV higher, which may not be a minimum."]}, "attachment": {"vertical_electron_affinity": {"eV": {"ωB97M-V": 0.2, "PBE0-D3(BJ)": 0.35, "r²SCAN-D4": 0.42, "B2GP-PLYP-D3(BJ)": 0.21, "CCSD(T)": 0.2}, "agreement": "They agree on its sign, and span 0.22 eV (110% of ωB97M-V's).", "of_which_eV": {"spin–orbit": 0.0}}, "adiabatic_electron_affinity": {"eV": {"ωB97M-V": 0.46, "PBE0-D3(BJ)": 0.57, "r²SCAN-D4": 0.65, "B2GP-PLYP-D3(BJ)": 0.48, "CCSD(T)": 0.5}, "agreement": "They agree on its sign, and span 0.19 eV (41% of ωB97M-V's).", "of_which_eV": {"zero-point": 0.08, "spin–orbit": 0.0}}, "anion's_vertical_detachment_energy": {"eV": {"ωB97M-V": 0.62, "PBE0-D3(BJ)": 0.73, "r²SCAN-D4": 0.77, "B2GP-PLYP-D3(BJ)": 0.64, "CCSD(T)": 0.66}, "agreement": "They agree on its sign, and span 0.15 eV (24% of ωB97M-V's).", "of_which_eV": {"spin–orbit": 0.0}}, "the_ion's_relaxation_from_the_neutral's_structure_in_ωB97M-V_eV": -0.17, "the_extra_electron's_orbital_in_the_relaxed_anion_in_ωB97M-V": {"percent_on": {"Sc 3d": 45, "Sc 4s": 26, "beyond the free atoms' filled and partly filled shells": 27}, "rms_radius_Å": 2.1, "without_that_electron_it_is_a": "singlet"}}, "breaking": {"a_threshold_is": "The least energy that an electron has to bring, for two parts at rest in their lowest forms. An ion can appear later than that, since no barrier or rate of breaking is calculated, and attachment happens only at the molecule's resonances, which aren't calculated either. A negative threshold means that the step gives out energy. To break a bond into neutrals or an ion pair, an electron usually has to excite the molecule first, which can take several eV more than the energy given. Only the breaks that are listed were calculated, and another, such as one within a ligand or the loss of H2 or HX, may need less.", "breaks": [{"parts": [{"species": "ScH(NH2)", "name": "amidohydridoscandium", "spins": {"ScH(NH2)": "doublet", "ScH(NH2)⁺": "triplet", "ScH(NH2)⁻": "singlet"}, "in_ωB97M-V_eV": {"adiabatic ionisation energy, to ScH(NH2)⁺ (rearranged)": 6.31, "adiabatic electron affinity": 0.61}, "notes": ["ScH(NH2)⁺ has 1 stretched or broken Sc–H bond (2.88 Å) and 1 new N–H contact at a bonding distance (1.02 Å).", "In the search's def2-SVP, the lowest form with the neutral's bonds is a singlet 0.1 eV higher, which may not be a minimum."]}, {"species": "H", "name": "hydrogen atom", "spins": {"H": "doublet", "H⁺": "singlet", "H⁻": "singlet"}, "in_ωB97M-V_eV": {"adiabatic ionisation energy": 13.45, "adiabatic electron affinity": 0.76}}], "thresholds": [{"bond dissociation energy at 0 K": "ScH2(NH2) → ScH(NH2) + H", "eV": {"ωB97M-V": 3.16, "PBE0-D3(BJ)": 2.98, "r²SCAN-D4": 3.06, "B2GP-PLYP-D3(BJ)": 3.07, "CCSD(T)": 3.2}, "agreement": "They agree on its sign, and span 0.22 eV (7% of ωB97M-V's).", "of_which_eV": {"zero-point": -0.17, "spin–orbit": 0.0}}, {"dissociative ionisation": "e⁻ + ScH2(NH2) → ScH(NH2)⁺ (rearranged) + H + 2 e⁻", "eV": {"ωB97M-V": 9.47, "PBE0-D3(BJ)": 9.23, "r²SCAN-D4": 9.4, "B2GP-PLYP-D3(BJ)": 9.43, "CCSD(T)": 9.74}, "agreement": "They agree on its sign, and span 0.51 eV (5% of ωB97M-V's).", "of_which_eV": {"zero-point": 0.1, "spin–orbit": 0.0}, "dissociation_energy_of_ScH2(NH2)⁺_into_these_in_ωB97M-V_eV": 2.6}, {"dissociative ionisation": "e⁻ + ScH2(NH2) → ScH(NH2) + H⁺ + 2 e⁻", "eV": {"ωB97M-V": 16.61, "PBE0-D3(BJ)": 16.62, "r²SCAN-D4": 16.67, "B2GP-PLYP-D3(BJ)": 16.65, "CCSD(T)": 16.8}, "agreement": "They agree on its sign, and span 0.19 eV (1% of ωB97M-V's).", "of_which_eV": {"zero-point": -0.17, "spin–orbit": 0.0}, "dissociation_energy_of_ScH2(NH2)⁺_into_these_in_ωB97M-V_eV": 9.74}, {"dissociative attachment": "e⁻ + ScH2(NH2) → ScH(NH2)⁻ + H", "eV": {"ωB97M-V": 2.55, "PBE0-D3(BJ)": 2.36, "r²SCAN-D4": 2.38, "B2GP-PLYP-D3(BJ)": 2.44, "CCSD(T)": 2.42}, "agreement": "They agree on its sign, and span 0.19 eV (7% of ωB97M-V's).", "of_which_eV": {"zero-point": -0.21, "spin–orbit": 0.0}, "dissociation_energy_of_ScH2(NH2)⁻_into_these_in_ωB97M-V_eV": 3.01}, {"dissociative attachment": "e⁻ + ScH2(NH2) → ScH(NH2) + H⁻", "eV": {"ωB97M-V": 2.4, "PBE0-D3(BJ)": 2.39, "r²SCAN-D4": 2.38, "B2GP-PLYP-D3(BJ)": 2.56, "CCSD(T)": 2.48}, "agreement": "They agree on its sign, and span 0.18 eV (8% of ωB97M-V's).", "of_which_eV": {"zero-point": -0.17, "spin–orbit": 0.0}, "dissociation_energy_of_ScH2(NH2)⁻_into_these_in_ωB97M-V_eV": 2.85}, {"ion pair": "e⁻ + ScH2(NH2) → ScH(NH2)⁺ (rearranged) + H⁻ + e⁻", "eV": {"ωB97M-V": 8.71, "PBE0-D3(BJ)": 8.65, "r²SCAN-D4": 8.72, "B2GP-PLYP-D3(BJ)": 8.92, "CCSD(T)": 9.02}, "agreement": "They agree on its sign, and span 0.37 eV (4% of ωB97M-V's).", "of_which_eV": {"zero-point": 0.1, "spin–orbit": 0.0}}]}, {"parts": [{"species": "ScH2", "name": "scandium dihydride", "spins": {"ScH2": "doublet", "ScH2⁺": "singlet", "ScH2⁻": "singlet"}, "in_ωB97M-V_eV": {"adiabatic ionisation energy": 6.69, "adiabatic electron affinity": 0.65}}, {"species": "NH2", "name": "amino radical", "spins": {"NH2": "doublet", "NH2⁺": "triplet", "NH2⁻": "singlet"}, "in_ωB97M-V_eV": {"adiabatic ionisation energy": 11.11, "adiabatic electron affinity": 0.67}}], "thresholds": [{"bond dissociation energy at 0 K": "ScH2(NH2) → ScH2 + NH2", "eV": {"ωB97M-V": 4.35, "PBE0-D3(BJ)": 4.26, "r²SCAN-D4": 4.25, "B2GP-PLYP-D3(BJ)": 4.42, "CCSD(T)": 4.57}, "agreement": "They agree on its sign, and span 0.32 eV (7% of ωB97M-V's).", "of_which_eV": {"zero-point": -0.19, "spin–orbit": 0.0}}, {"dissociative ionisation": "e⁻ + ScH2(NH2) → ScH2⁺ + NH2 + 2 e⁻", "eV": {"ωB97M-V": 11.04, "PBE0-D3(BJ)": 11.0, "r²SCAN-D4": 10.98, "B2GP-PLYP-D3(BJ)": 11.16, "CCSD(T)": 11.27}, "agreement": "They agree on its sign, and span 0.29 eV (3% of ωB97M-V's).", "of_which_eV": {"zero-point": -0.15, "spin–orbit": 0.0}, "dissociation_energy_of_ScH2(NH2)⁺_into_these_in_ωB97M-V_eV": 4.17}, {"dissociative ionisation": "e⁻ + ScH2(NH2) → ScH2 + NH2⁺ + 2 e⁻", "eV": {"ωB97M-V": 15.45, "PBE0-D3(BJ)": 15.35, "r²SCAN-D4": 15.33, "B2GP-PLYP-D3(BJ)": 15.5, "CCSD(T)": 15.7}, "agreement": "They agree on its sign, and span 0.37 eV (2% of ωB97M-V's).", "of_which_eV": {"zero-point": -0.25, "spin–orbit": 0.0}, "dissociation_energy_of_ScH2(NH2)⁺_into_these_in_ωB97M-V_eV": 8.59}, {"dissociative attachment": "e⁻ + ScH2(NH2) → ScH2⁻ + NH2", "eV": {"ωB97M-V": 3.7, "PBE0-D3(BJ)": 3.49, "r²SCAN-D4": 3.42, "B2GP-PLYP-D3(BJ)": 3.78, "CCSD(T)": 3.73}, "agreement": "They agree on its sign, and span 0.36 eV (10% of ωB97M-V's).", "of_which_eV": {"zero-point": -0.22, "spin–orbit": 0.0}, "dissociation_energy_of_ScH2(NH2)⁻_into_these_in_ωB97M-V_eV": 4.16}, {"dissociative attachment": "e⁻ + ScH2(NH2) → ScH2 + NH2⁻", "eV": {"ωB97M-V": 3.68, "PBE0-D3(BJ)": 3.72, "r²SCAN-D4": 3.72, "B2GP-PLYP-D3(BJ)": 3.77, "CCSD(T)": 3.85}, "agreement": "They agree on its sign, and span 0.17 eV (5% of ωB97M-V's).", "of_which_eV": {"zero-point": -0.2, "spin–orbit": 0.0}, "dissociation_energy_of_ScH2(NH2)⁻_into_these_in_ωB97M-V_eV": 4.13}, {"ion pair": "e⁻ + ScH2(NH2) → ScH2⁺ + NH2⁻ + e⁻", "eV": {"ωB97M-V": 10.37, "PBE0-D3(BJ)": 10.46, "r²SCAN-D4": 10.44, "B2GP-PLYP-D3(BJ)": 10.51, "CCSD(T)": 10.55}, "agreement": "They agree on its sign, and span 0.18 eV (2% of ωB97M-V's).", "of_which_eV": {"zero-point": -0.16, "spin–orbit": 0.0}}]}], "notes": ["In ωB97M-V the lowest dissociative ionisation here is e⁻ + ScH2(NH2) → ScH(NH2)⁺ (rearranged) + H + 2 e⁻, at 9.47 eV. It's the lowest in the other methods too.", "Of the thresholds given, the lowest whose ion keeps its own bonds is e⁻ + ScH2(NH2) → ScH2⁺ + NH2 + 2 e⁻, at 11.04 eV.", "In ωB97M-V the lowest dissociative attachment here is e⁻ + ScH2(NH2) → ScH(NH2) + H⁻, at 2.40 eV. Another is lower in PBE0-D3(BJ), B2GP-PLYP-D3(BJ) and CCSD(T)."]}, "structures": [{"species": "ScH2(NH2)", "spin": "singlet", "in_ωB97X-D3(BJ)": {"parts": [{"part": "Sc", "count": 1, "Hirshfeld_charge_e": 0.7}, {"part": "H", "count": 2, "distances_Å": {"Sc–H": 1.84}, "Hirshfeld_charge_e": -0.25}, {"part": "NH2", "count": 1, "distances_Å": {"Sc–N": 1.96}, "Hirshfeld_charge_e": -0.21}], "angles_degrees": {"H–Sc–H": [122], "H–Sc–N": [119]}, "zero_point_energy_eV": 0.925, "harmonic_wavenumbers_cm⁻¹": "222 263 344 491 540 545 711 1518 1546 1584 3540 3625", "atoms_Å": "Sc 0.000 0.000 0.000; H -1.095 1.435 -0.358; H -0.290 -1.128 1.425; N 1.531 -0.339 -1.177; H 2.214 -1.080 -1.068; H 1.778 0.193 -2.005"}}, {"species": "ScH2(NH2)⁺", "spin": "doublet", "⟨S²⟩_in_ωB97M-V": 0.75, "starts_relaxed": {"by the learned potential": 22, "by DFT": 9}, "in_ωB97X-D3(BJ)": {"parts": [{"part": "Sc", "count": 1, "Hirshfeld_charge_e": 0.84, "Hirshfeld_spin": 0.99}, {"part": "H", "count": 1, "distances_Å": {"Sc–H": 2.751}, "Hirshfeld_charge_e": 0.18, "Hirshfeld_spin": 0.0}, {"part": "H", "count": 1, "distances_Å": {"Sc–H": 1.788}, "Hirshfeld_charge_e": -0.19, "Hirshfeld_spin": -0.01}, {"part": "NH2", "count": 1, "distances_Å": {"Sc–N": 2.277}, "Hirshfeld_charge_e": 0.17, "Hirshfeld_spin": 0.01}], "angles_degrees": {"H–Sc–H": [84], "H–Sc–N": [21, 99]}, "zero_point_energy_eV": 1.15, "harmonic_wavenumbers_cm⁻¹": "28i 234 393 544 569 1320 1631 1655 1657 3454 3535 3560", "atoms_Å": "Sc 0.000 0.000 0.000; H 1.540 2.279 0.032; H -0.056 0.228 1.772; N 1.707 1.422 -0.499; H 2.584 1.046 -0.137; H 1.900 1.715 -1.456"}}, {"species": "ScH2(NH2)⁻", "spin": "doublet", "⟨S²⟩_in_ωB97M-V": 0.75, "starts_relaxed": {"by the learned potential": 22, "by DFT": 7}, "in_ωB97X-D3(BJ)": {"parts": [{"part": "Sc", "count": 1, "Hirshfeld_charge_e": -0.05, "Hirshfeld_spin": 0.96}, {"part": "H", "count": 2, "distances_Å": {"Sc–H": 1.933}, "Hirshfeld_charge_e": -0.3, "Hirshfeld_spin": 0.01}, {"part": "NH2", "count": 1, "distances_Å": {"Sc–N": 2.045}, "Hirshfeld_charge_e": -0.35, "Hirshfeld_spin": 0.02}], "angles_degrees": {"H–Sc–H": [118], "H–Sc–N": [113]}, "zero_point_energy_eV": 0.843, "harmonic_wavenumbers_cm⁻¹": "118 243 255 316 437 452 562 1247 1268 1540 3540 3626", "atoms_Å": "Sc 0.000 0.000 0.000; H 0.184 -1.349 -1.371; H 1.344 1.384 0.109; N -0.509 -0.772 1.824; H -0.418 -0.302 2.717; H -0.995 -1.645 1.988"}}], "notes_on_the_results": {"doubts": ["The methods disagree on the spin of ScH(NH2)⁺: the singlet is lower in r²SCAN-D4, by up to 0.06 eV. The relaxed ScH(NH2)⁺ is taken as the triplet in every method.", "In the reference determinant of CCSD(T), ScH(NH2)⁻ is a mixture of spins (⟨S²⟩ is 0.53, against 0.00 for a pure singlet), which makes CCSD(T) less sure.", "The methods disagree on the spin of ScH2⁺: the triplet is lower in PBE0-D3(BJ), by up to 0.02 eV. The relaxed ScH2⁺ is taken as the singlet in every method.", "In ωB97M-V, ScH2⁻ is a mixture of spins (⟨S²⟩ is 0.46, against 0.00 for a pure singlet), and no energy is corrected for that."]}, "run_times": ["ωB97X-D3(BJ) relaxations of a neutral species, with its vibrations, and its single points in four functionals and with spin–orbit coupling, and its ions at that structure, its Hartree–Fock orbitals and its dipole in small fields, in PySCF, 5 runs (1 to 6 atoms): 6 to 309 s each on 4 vCPUs (AMD EPYC).", "CCSD(T) in a quadruple-zeta basis, in PySCF, 15 runs (1 to 6 atoms): 4 to 230 s each on 4 vCPUs (AMD EPYC, Intel Xeon).", "search over the ions' shapes, conformers and spins, with the learned potential OrbMol-v2, 4 runs (3 to 6 atoms): 13 to 38 s each on 4 vCPUs (AMD EPYC).", "ωB97X-D3(BJ) relaxations of a cation, with its vibrations, and its single points in four functionals and with spin–orbit coupling, in PySCF, 5 runs (1 to 6 atoms): 4 to 302 s each on 4 vCPUs (AMD EPYC).", "ωB97X-D3(BJ) relaxations of an anion, with its vibrations, and its single points in four functionals and with spin–orbit coupling, in PySCF, 5 runs (1 to 6 atoms): 4 to 413 s each on 4 vCPUs (AMD EPYC).", "search over shapes, conformers and spins, with the learned potential OrbMol-v2 (5 atoms): 17 s on 4 vCPUs (AMD EPYC)."]}